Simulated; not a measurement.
{"formula": "Ce2HfNbN5", "space_group": "Cmc2_1", "property": "magnetic ground state among collinear orders", "method": {"name": "r²SCAN", "program": "dft", "known_error": "On compounds of Ce, Yb and the actinides in our tests, it told rightly whether a magnet has a net moment or is an antiferromagnet in 29 of 41, and gave moments to 30 of 43 that have no magnetic order. Its competing phases and elements may have used any of our builds. Put on one zero, their energies agreed within 0.13 meV per atom in nine of ten, but about one magnetic run in fifty ended in another state."}, "notes": ["The moments are spins alone, and a site's is that within a sphere whose radius is about 0.4 of its atom's shortest bond.", "A label such as Ce1 counts that element's sites, in the structure's order.", "The values with spin–orbit coupling rest on a further run, with no atom moved and the spins started along c. All the others leave it out. A small change in Ce's spin doesn't show that the coupling matters little.", "r²SCAN leaves the 4f electron of trivalent Ce at the Fermi level, which can make an insulator a metal. A partly filled 4f shell has several states in r²SCAN, and a calculation can end in one that is up to 0.1 eV per atom above the lowest.", "r²SCAN can give a metal moments that are too large, or that the real one lacks, and can choose the wrong order.", "The moment on Ce is the spin alone, without the orbital moment, which opposes the spin and is usually larger."], "caution": "Some of these results are doubtful; see the notes after them.", "structure": {"cell": {"a": 3.388, "b": 13.703, "c": 10.683}, "sites": [["Ce", "4a", 0, 0.1144, 0], ["Ce", "4a", 0, 0.1445, 0.4142], ["Hf", "4a", 0, 0.2187, 0.6934], ["Nb", "4a", 0, 0.483, 0.2333], ["N", "4a", 0, 0.056, 0.6512], ["N", "4a", 0, 0.2789, 0.0493], ["N", "4a", 0, 0.3096, 0.3194], ["N", "4a", 0, 0.3744, 0.6945], ["N", "4a", 0, 0.4955, 0.9112]], "relaxed_in": "r²SCAN", "starting_structure": "a calculated one from the Alexandria database"}, "values": {"magnetic_order": "antiferromagnetic", "kind_of_order_is_decided_in_this_method": false, "net_moment_μB_per_formula_unit": 0.0, "site_moments_μB": {"Ce1": [0.71, -0.71], "Ce2": [0.73, -0.73]}, "with_spin_orbit": {"sizes_of_spin_moments_μB": {"Ce": 0.7}}, "without_it_on_the_same_k_points": {"sizes_of_spin_moments_μB": {"Ce": 0.72}}, "list_of_orders_from_another_structure_or_filling": [{"order": "spins opposed in none of the Ce1–Ce1 pairs at 3.40 Å, none of the Ce1–Ce2 pairs at 3.60 Å, all at 3.85 Å, none at 4.96 Å and none at 5.58 Å", "energy_meV_per_magnetic_atom": -28}, {"order": "spins opposed in all of the Ce1–Ce1 pairs at 3.40 Å, none of the Ce1–Ce2 pairs at 3.60 Å, half at 3.85 Å, all at 4.96 Å and none at 5.58 Å", "energy_meV_per_magnetic_atom": -23}, {"order": "spins opposed in all of the Ce1–Ce1 pairs at 3.40 Å, none of the Ce1–Ce2 pairs at 3.60 Å, half at 3.85 Å, all at 4.96 Å and all at 5.58 Å", "energy_meV_per_magnetic_atom": -18.3}, {"order": "parallel spins", "energy_meV_per_magnetic_atom": 0}, {"order": "the ground state's order (spins opposed in none of the Ce1–Ce1 pairs at 3.40 Å, all of the Ce1–Ce2 pairs at 3.60 Å, all at 3.85 Å, all at 4.96 Å and none at 5.58 Å)", "energy_meV_per_magnetic_atom": 4.9}]}, "ground_state": {"method": "r²SCAN", "program": "dft", "energy_above_hull_meV_per_atom": 37}, "notes_on_the_results": {"notes": ["By their coarse meshes of k-points, the list's energies can be several meV off.", "The magnetic order is undecided, since the lowest states are too close to rank with confidence. One of them has a net moment of 1.8 μB per formula unit, and the values are for another. Spins are parallel out to 3.39 Å, and opposed in all of the Ce1–Ce2 pairs at 3.66 Å and in all at 3.83 Å. The spins form alternating (010) layers, 3.3 to 3.5 Å apart. The pairs that N bridges at over 140° are Ce–N–Ce at 4.99 Å (157°), all opposed; and Ce–N–Ce at 5.59 Å (176°), all parallel.", "This is the lowest state found from 15 collinear starts. The list's distances and energies, per Ce, are from rougher runs with fewer k-points, on the structure to which parallel spins first relaxed. With the two compared states relaxed and with the full k-points, this state lies 0.1 meV per Ce below parallel spins. The order that is lowest in the list ends 26 meV per Ce above this one. It seems to lack the change of structure that this one has. So that difference may be no coupling of the spins, and the pattern of the opposed spins is in doubt. The list leaves out further states, from −17.4 up.", "Parallel spins gain 29 meV per Ce by a distortion that changes the crystal's symmetry, to which an opposed order led, and the comparison allows for that. Much of that gain may come from another filling of the f orbitals, and not from the atoms' moves.", "A distortion to a lower symmetry shifts atoms by up to 0.02 Å, which is averaged out in the structure that is given. Before that averaging, Ce1 has 8 N at 2.32 to 2.84 Å.", "The list is from before parallel spins gained 29 meV per Ce, so its differences hold much of that gain, and aren't couplings of the spins.", "The ground state's bands, in r²SCAN, touch or overlap only slightly, and that functional can close a real gap."]}}